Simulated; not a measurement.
{"formula": "CoPd3", "space_group": "Pm-3m", "property": "relaxed structure and formation energy", "method": {"name": "r²SCAN", "program": "dft", "known_error": "On magnetic metals in our tests, it missed measured formation enthalpies by 0.08 eV per atom and volumes by 2% on average. Its competing phases and elements may have used one too. Put on one zero, their energies agreed within 0.13 meV per atom in nine of ten, but about one magnetic run in fifty ended in another state."}, "notes": ["A learned potential took the relaxation's first steps, and DFT finished it. No distortion of lower symmetry was looked for, except any that an order of spins or orbitals brings, so the crystal may be unstable against one.", "The hull is built from a list of measured and predicted phases of these elements, in the same method. Most of those were relaxed by a learned potential and then loosely by DFT, which in a few left the potential's cell as it was.", "In our tests the cohesive energies of 22 transition metals missed by 0.4 eV per atom on average, and a compound carries its elements' errors in proportion.", "The states at the Fermi level are averaged over about 0.1 eV.", "The formation energy is relative to ferromagnetic fcc Co (lower in r²SCAN than its usual form) and fcc Pd (ferromagnetic in r²SCAN, unlike the real metal; the moments lower it by about 10 meV per atom).", "The relaxed crystal is itself among the listed phases, one from the Materials Project.", "r²SCAN puts the magnetic metals Cr, Fe and Co too low in energy beside many of their compounds, so one that has been made can seem unstable, most of all where that element is among its competing phases. In our tests, the formation energies of CoSb, Co₂P, Zr₂Co, HfCo₂, FeGe, FeSi and Cr₃Si lay about 0.1 to 0.2 eV per atom above measured ones, but those of Pt's alloys with Cr or Fe (CrPt₃, FePt, FePt₃ and Fe₃Pt) lay about as far below.", "r²SCAN can give a metal moments that are too large, or that the real one lacks, and can choose the wrong order."], "values": {"formation_energy_eV_per_atom": 0.007, "energy_above_hull_meV_per_atom": 30, "cohesive_energy_eV_per_atom": 4.25, "band_gap_eV": 0.0, "states_at_fermi_level_per_eV_per_atom": 0.84, "unenhanced_sommerfeld_coefficient_mJ_per_K2_per_mol_of_atoms": 1.99, "density_g_per_cm3": 11.03, "volume_Å3_per_atom": 14.24, "magnetic_order": "ferromagnetic", "kind_of_order_is_decided_in_this_method": true, "net_moment_μB_per_formula_unit": 3.13, "dimensions_of_bonding": 3, "is_polar": false, "nearest_neighbours_Å": {"Co–Pd": 2.72}, "neighbours": {"Co": "12 Pd at 2.72 Å [cuboctahedron]", "Pd": "4 Co at 2.72 Å and 8 Pd at 2.72 Å [cuboctahedron]"}, "shortest_distances_of_other_pairs_Å": {"Co–Co": 3.85}, "lowest_mixture_of_other_formulas": [{"formula": "CoPd2", "space_group": "I4/mmm", "share_of_atoms": 0.625, "formation_energy_eV_per_atom": -0.025, "structure_is_from": "Alexandria"}, {"formula": "CoPd8", "space_group": "I4/mmm", "share_of_atoms": 0.375, "formation_energy_eV_per_atom": -0.021, "structure_is_from": "OQMD"}], "energy_above_that_mixture_meV_per_atom": 30}, "measured": ["Measured on CoPd3 (phase not stated): saturation moment per atom 0.84 μB.", "Measured on Pd3Co (phase not stated): saturation moment per atom 0.85 μB (extrapolated to 0 K and infinite field, magnetic induction)."], "structure": {"cell": {"a": 3.847}, "sites": [["Co", "1a", 0, 0, 0], ["Pd", "3c", 0, 0.5, 0.5]], "relaxed_in": "r²SCAN", "before_relaxation": {"source": "a calculated one from the Materials Project", "space_group": "Pm-3m", "cell": {"a": 3.85}, "sites": [["Co", "1a", 0, 0, 0], ["Pd", "3c", 0, 0.5, 0.5]]}}, "notes_on_the_results": {"notes": ["Another structure of this formula, one from Alexandria in space group P4/mmm, lies 25 meV per atom below the crystal. That structure has a formation energy of −0.019 eV per atom and 14.1 Å³ per atom, and is listed with 4 atoms in its primitive cell. On its own mesh of k-points, that structure's gap is zero in r²SCAN."]}, "run_times": {"relaxation_and_ground_state": ["The learned potential PET-OMat, first guess at the structure, which DFT may not use (4 atoms): 10 s on 4 vCPUs (AMD EPYC).", "r²SCAN single point, 10 runs: from 4 s (4 atoms, 686 k-points, light settings) to 49 s (16 atoms, 256 k-points, spin-polarised, light settings) on 4 vCPUs, summing to 2.1 min.", "r²SCAN single point (8 atoms, 1,728 k-points, spin-polarised): 19 s on 16 vCPUs (AMD EPYC).", "r²SCAN relaxation, 2 runs (spin-polarised, 5 steps): 10 s (4 atoms, 686 k-points) and 30 s (8 atoms, 320 k-points) on 4 vCPUs (AMD EPYC).", "r²SCAN relaxation (4 atoms, 3,456 k-points, spin-polarised, 4 steps): 9 s on 16 vCPUs (Intel Xeon).", "r²SCAN relaxation (8 atoms, 320 k-points, spin-polarised, 5 steps): 53 s on 16 vCPUs (AMD EPYC).", "r²SCAN single point (8 atoms, 784 k-points, spin-polarised): 44 s on 16 vCPUs (AMD EPYC).", "r²SCAN single point (8 atoms, 784 k-points, spin-polarised): 23 s on one H100 GPU.", "r²SCAN single point with band energies, 2 runs (4 atoms, 3,456 k-points, bands at 140 k-points, spin-polarised): 17 to 19 s each on 4 vCPUs (AMD EPYC).", "r²SCAN single point with band energies (4 atoms, 3,456 k-points, bands at 140 k-points, spin-polarised): 44 s on 4 vCPUs (AMD EPYC).", "Together these used 50 vCPU-minutes and 23 s of an H100."]}}